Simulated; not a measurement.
{"formula": "CaAgBi", "space_group": "P6_3mc", "property": "Raman spectrum", "method": {"name": "harmonic modes at Γ, from force constants by displacements in r²SCAN+rVV10, and Born charges and Raman tensors by perturbation theory in r²SCAN, with Placzek's formula for a powder's areas at 532 nm and 300 K, off resonance", "program": "The DFT code, with our own scripts for the modes, their symmetries and their areas", "known_error": "In our tests on 40 insulators, half of 110 measured Raman lines were met within 1.4%, and nine in ten within 7%."}, "notes": ["Those differ slightly, which adds to the error of any difference between the runs, and can by itself fail a check.", "Strongest means of largest area. Widths aren't calculated, and a narrow line may stand taller.", "Only a few kinds of bond are examined in naming a mode's motion, so it may also stretch others.", "Polar modes are given at their transverse frequencies, with only the Raman area that is scattered within about 15 cm⁻¹ of those. Their longitudinal and oblique waves scatter at other frequencies, and are left out of the lines, the total and the shares.", "The k-points can move a metal's low modes far: in our tests a denser mesh raised one by half in one metal, and made a large imaginary one real in another.", "The vibrations are calculated without spin–orbit coupling, which can shift them with such heavy atoms."], "caution": "Some of these results are doubtful; see the notes after them.", "structure": {"cell": {"a": 4.826, "c": 7.761}, "sites": [["Ca", "2a", 0, 0, 0], ["Ag", "2b", "1/3", "2/3", 0.1828], ["Bi", "2b", "1/3", "2/3", 0.7842]], "relaxed_in": "r²SCAN+rVV10", "starting_structure": "a calculated one from the Materials Project"}, "values": {"lines_allowed_by_symmetry": 7, "strongest_line_cm-1": null, "strongest_line_percent_of_area": null, "strongest_line_efficiency_1e-9_per_cm_per_sr": null, "total_efficiency_1e-9_per_cm_per_sr": null, "lines": [{"frequency_cm-1": 58, "symmetry": "E2", "area_percent_of_strongest": null, "kinetic_energy_and_motion": "Bi 59%, Ag 41%"}, {"frequency_cm-1": 80, "symmetry": "A1", "area_percent_of_strongest": null, "kinetic_energy_and_motion": "Ag 69%, Bi 30%; stretches Ag–Bi"}, {"frequency_cm-1": 105, "symmetry": "E2", "area_percent_of_strongest": null, "kinetic_energy_and_motion": "Ag 42%, Bi 32%, Ca 26%; stretches Ag–Bi"}, {"frequency_cm-1": 120, "symmetry": "E1", "area_percent_of_strongest": null, "kinetic_energy_and_motion": "Ag 66%, Bi 34%; stretches Ag–Bi"}, {"frequency_cm-1": 132, "symmetry": "A1", "area_percent_of_strongest": null, "kinetic_energy_and_motion": "Ca 88%"}, {"frequency_cm-1": 157, "symmetry": "E1", "area_percent_of_strongest": null, "kinetic_energy_and_motion": "Ca 89%"}, {"frequency_cm-1": 157, "symmetry": "E2", "area_percent_of_strongest": null, "kinetic_energy_and_motion": "Ca 73%, Ag 18%"}], "optical_modes_by_where_symmetry_allows_them": {"Raman": "3E2", "Raman and infrared": "2A1 + 2E1", "neither Raman nor infrared": "3B1"}, "mean_electronic_permittivity": null}, "ground_state": {"method": "r²SCAN+rVV10", "program": "dft", "energy_above_hull_meV_per_atom": 0, "magnetic_order": "none"}, "notes_on_the_results": {"notes": ["In r²SCAN+rVV10 the crystal has almost no gap, so any laser would be in resonance.", "In r²SCAN+rVV10 the gap is only 0.09 eV, under our limit of 0.1 eV, below which the response to a field may not be converged.", "In r²SCAN+rVV10 the least direct gap is only 0.12 eV, under our limit of 0.7 eV, below which a response of third order depends strongly on the gap, and may not be converged. So the lines' areas, the permittivity and any longitudinal frequency are unsettled, and nothing that rests on them counts as a value.", "By the unsettled areas, the line of largest area, at 80 cm⁻¹ and of symmetry A1, has an efficiency of 894242 × 10⁻⁹ per cm and steradian, and 53% of the area of all the transverse lines. Together, they have 1696657 × 10⁻⁹ per cm and steradian.", "In the vibration at 80 cm⁻¹, with the largest move of an atom taken as 0.1 Å, the first-order changes of length include −0.04 to +0.15 Å for Ag–Bi (2.90 to 3.09 Å long, and changing most at 3.09) and −0.02 to +0.01 Å for Ca–Bi (3.25 to 3.55 Å long).", "With a least direct gap of only 0.12 eV in r²SCAN+rVV10, the Raman strengths are rough, and in our test a gap of 1.2 eV gave ZnO the wrong strongest line. They grow fast as a gap narrows, so any error in the gap shows in them, and a laser of 2.33 eV that is near the real gap, or above it, gives other strengths, by resonance.", "A separate calculation of its harmonic spectrum, by frozen waves, found no imaginary mode at its own wavevectors.", "The remaining notes are on the crystal's structure and ground state.", "In r²SCAN+rVV10, a gap as narrow as this crystal's is often half the real one, or less.", "Spin–orbit coupling takes the ground state's density of states at the Fermi level from 0.00 to 0.04 per eV per atom."]}, "run_times": {"this_property": ["r²SCAN+rVV10 finite-difference Γ-point phonons with their ground state (6 atoms, 700 k-points): 1.8 min on 16 vCPUs (AMD EPYC).", "r²SCAN+rVV10 finite-difference Γ-point phonons with their ground state (6 atoms, 320 k-points): 34 s on 16 vCPUs (AMD EPYC).", "r²SCAN DFPT permittivity and Born charges with their ground state (6 atoms, 320 k-points, 1,352-point k-mesh for the density and further k-points of its own for the field's response): 51 s on 16 vCPUs (AMD EPYC).", "r²SCAN DFPT Raman tensors and χ⁽²⁾ with their ground state (6 atoms, 75 k-points, 600-point k-mesh for the density and further k-points of its own for the field's response): 7.2 min on 16 vCPUs (AMD EPYC).", "Together these used 2.8 vCPU-hours."]}}